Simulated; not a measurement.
{"formula": "Th2BeC2", "space_group": "I4/mmm", "property": "relaxed structure and formation energy", "method": {"name": "r²SCAN", "program": "our DFT code", "known_error": "On alloys and other crystals with few anions or none in our tests, it missed measured formation enthalpies by 0.05 eV per atom and volumes by 1.5% on average. Its competing phases and elements may have used any of our builds. Put on one zero, their energies agreed within 0.13 meV per atom in nine of ten, but about one magnetic run in fifty ended in another state."}, "notes": ["A learned potential took the relaxation's first steps, and DFT finished it. No distortion of lower symmetry was looked for, except any that an order of spins or orbitals brings, so the crystal may be unstable against one.", "The values with spin–orbit coupling rest on a further run, with no atom moved. All the others leave it out. In our tests on ThN and ThTe, the coupling raised the formation energy by 0.01 eV per atom in our DFT code, but by 0.06 and 0.03 in VASP.", "The hull is built from a list of measured and predicted phases of these elements, in the same method. Most of those were relaxed by a learned potential and then loosely by DFT, which in a few left the potential's cell as it was.", "In our tests the cohesive energies of Th to Cm missed by up to 1 eV per atom.", "The states at the Fermi level are averaged over about 0.1 eV.", "Our list of phases has no other structure of this formula, so none was compared.", "Thorium has no stable isotope, so this crystal is radioactive."], "structure": {"cell": {"a": 3.82, "c": 11.723}, "sites": [["Th", "4e", 0, 0, 0.3555], ["Be", "2a", 0, 0, 0], ["C", "4e", 0, 0, 0.1492]], "relaxed_in": "r²SCAN", "before_relaxation": {"source": "a calculated one, made by putting other elements into a structure from the Materials Project or the Crystallography Open Database and relaxing it with the learned potential PET-OMat", "space_group": "I4/mmm", "cell": {"a": 3.827, "c": 11.658}, "sites": [["Th", "4e", 0, 0, 0.3567], ["Be", "2a", 0, 0, 0], ["C", "4e", 0, 0, 0.1497]]}}, "values": {"formation_energy_eV_per_atom": -0.382, "energy_above_hull_meV_per_atom": 0, "cohesive_energy_eV_per_atom": 6.56, "band_gap_eV": 0.0, "states_at_fermi_level_per_eV_per_atom": 0.51, "unenhanced_sommerfeld_coefficient_mJ_per_K2_per_mol_of_atoms": 1.2, "density_g_per_cm3": 9.65, "volume_Å3_per_atom": 17.11, "magnetic_order": "none", "formation_energy_with_spin_orbit_eV_per_atom": -0.388, "band_gap_with_spin_orbit_eV": 0.0, "states_at_fermi_level_with_spin_orbit_per_eV_per_atom": 0.53, "dimensions_of_bonding": 3, "is_polar": false, "nearest_neighbours_Å": {"Be–C": 1.75, "Th–C": 2.42}, "neighbours": {"Th": "5 C (1 at 2.42 and 4 at 2.70 Å), 4 Be at 3.19 Å and 9 Th (1 at 3.39, 4 at 3.66 and 4 at 3.82 Å)", "Be": "2 C at 1.75 Å (180° apart)", "C": "1 Be at 1.75 Å and 5 Th (1 at 2.42 and 4 at 2.70 Å)"}, "shortest_distances_of_other_pairs_Å": {"Be–Be": 3.82}, "lowest_mixture_of_other_formulas": [{"formula": "Th10C9", "space_group": "C2/c", "share_of_atoms": 0.745, "formation_energy_eV_per_atom": -0.415, "structure_is_by_analogy": true}, {"formula": "Be2C", "space_group": "Fm-3m", "share_of_atoms": 0.142, "formation_energy_eV_per_atom": -0.289, "structure_is_from": "the Materials Project"}, {"formula": "ThBe13", "space_group": "Fm-3c", "share_of_atoms": 0.114, "formation_energy_eV_per_atom": -0.168, "structure_is_from": "the Materials Project"}], "energy_above_that_mixture_meV_per_atom": -14}, "notes_on_the_results": {"notes": ["Through its 5 C, Th shares edges with 8 Th, and corners with 4 Th (Th–C–Th 178°). That count leaves out Be.", "The formation energy is relative to fcc Th, hcp Be and graphite.", "The relaxed crystal is itself among the listed phases, one from Alexandria.", "No lower state came from starting with parallel or opposed spins. The first, coarse run had moments, which died in the relaxation."]}, "run_times": {"relaxation_and_ground_state": ["The learned potential PET-MAD, first guess at the structure, which DFT may not use (5 atoms): 13 s on 4 vCPUs (AMD EPYC).", "Our DFT code, r²SCAN single point, 12 runs: from 5 s (5 atoms, 400 k-points, light settings) to 17 s (10 atoms, 200 k-points, spin-polarised, light settings) on 4 vCPUs (Intel Xeon), summing to 1.9 min.", "Our DFT code, r²SCAN relaxation (5 atoms, 512 k-points, spin-polarised, 6 steps): 25 s on 4 vCPUs (Intel Xeon).", "Our DFT code, r²SCAN single point with band energies (5 atoms, 512 k-points, bands at 210 k-points): 16 s on 4 vCPUs (Intel Xeon).", "Our DFT code, r²SCAN single point with density of states (5 atoms, 243 k-points, 1,944-point k-mesh for the density of states): 9 s on 4 vCPUs (Intel Xeon).", "Our DFT code, r²SCAN+SOC single point with density of states (5 atoms, 243 k-points, 1,944-point k-mesh for the density of states): 9 s on 16 vCPUs (Intel Xeon).", "Together these used 14 vCPU-minutes."]}}